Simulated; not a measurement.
{"formula": "Rb2CaEuBi2", "space_group": "P-4m2", "property": "Mössbauer parameters", "of": {"nucleus": "151Eu"}, "method": {"name": "r²SCAN+rVV10", "program": "dft", "known_error": "In our tests its isomer shifts missed 26 measured ones by 1.3 mm/s on average, of a range of 14."}, "notes": ["The parameters are for atoms at rest. Velocities are for the γ ray of 21.54 keV. The coupling is eQVzz, for the ground level's tabulated quadrupole moment Q of +903 mb (Stone, IAEA, INDC(NDS)-0833, 2021).", "The isomer shift is against EuF₃, from the density at the nucleus by a straight line that is fitted to the measured shifts of 26 sites. It spreads the shifts of Eu(II) about half as widely again as they are measured. For Eu(III) it has held only in oxides and a fluoride. Beside Cl and Br, r²SCAN left that ion partly divalent, and its shift 4 mm/s too low. We haven't compared this nucleus's calculated couplings with measured ones.", "Spin–orbit coupling is left out, which can move the gradients at and beside Eu and Bi. In our tests it moved some heavy elements' by next to nothing, and Bi's in Bi₂Se₃ by over half.", "The gradients are those of the magnetic state, whose order, uneven filling of the orbitals or slight distortion can give a site a gradient or an asymmetry that the structure's symmetry forbids.", "The remaining notes are on the crystal's structure and ground state.", "r²SCAN can make the volume of a compound of divalent Eu 5% too small.", "r²SCAN puts europium's filled 4f states too high, so the real gap may be much wider than r²SCAN's.", "The ground state's two gaps alone don't show whether spin–orbit coupling has inverted the bands.", "With spin–orbit coupling a gap in r²SCAN+rVV10 is usually too narrow, unless the bands are inverted, so it needn't be nearer the real one than the gap without.", "r²SCAN+rVV10 can choose the wrong magnetic order, or give one to a crystal that really has none."], "structure": {"cell": {"a": 5.496, "c": 8.646}, "sites": [["Rb", "2g", 0, 0.5, 0.3653], ["Ca", "1a", 0, 0, 0], ["Eu", "1b", 0.5, 0.5, 0], ["Bi", "2g", 0, 0.5, 0.796]], "relaxed_in": "r²SCAN+rVV10", "starting_structure": "a calculated one from the Open Quantum Materials Database"}, "values": {"sites": {"Eu": {"isomer_shift_mm_per_s": -9.6, "quadrupole_coupling_mm_per_s": 6.48, "Vzz_1e21_V_per_m2": 5.15, "asymmetry": 0, "Vzz_axis": "along c"}}}, "ground_state": {"method": "r²SCAN+rVV10", "program": "dft", "energy_above_hull_meV_per_atom": 9, "magnetic_order": "antiferromagnetic"}, "notes_on_the_results": {"notes": ["No hyperfine field is given, since in our tests at Eu and Gd its contact part was 3 to 8 times the whole measured field."]}, "run_times": {"this_property": ["r²SCAN+rVV10 single point with electric field gradients (12 atoms, 75 k-points, spin-polarised): 21 s on 16 vCPUs (AMD EPYC)."]}}